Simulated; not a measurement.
{"formula": "MoOSeCl7", "space_group": "P-1", "property": "band gap", "method": {"name": "HSE06, without phonons or spin–orbit coupling", "program": "dft", "known_error": "In our one test on a magnet of a 4d or 5d metal HSE06's gap was about 2 eV wider than the measured one, and in 44 magnetic insulators of 3d metals it missed by 0.7 eV on average."}, "notes": ["Excitations within a partly filled d shell can absorb light far below this gap.", "An atomic sphere holds only a third to three quarters of a 4d or 5d ion's spin.", "Coordinates of k are in the reciprocal axes of the conventional cell.", "The remaining notes are on the crystal's structure and ground state.", "r²SCAN+U+rVV10 can choose the wrong magnetic order, or give one to a crystal that really has none.", "A U can give moments to a compound with one d electron that really has none, as it does the metal SrVO₃, and VO₂, whose ions really pair."], "caution": "The crystal's structure or ground state is in some doubt; see the notes after the results.", "structure": {"cell": {"a": 7.632, "b": 7.939, "c": 9.458, "alpha": 91.57, "beta": 67.35, "gamma": 72.24}, "sites": [["Mo", "2i", 0.1674, 0.1527, 0.1173], ["O", "2i", 0.0514, 0.7818, 0.8958], ["Se", "2i", 0.4968, 0.2637, 0.712], ["Cl", "2i", 0.1021, 0.2742, 0.3657], ["Cl", "2i", 0.1686, 0.8722, 0.204], ["Cl", "2i", 0.2089, 0.3459, 0.693], ["Cl", "2i", 0.2882, 0.3922, 0.0286], ["Cl", "2i", 0.3184, 0.8893, 0.5223], ["Cl", "2i", 0.4031, 0.9743, 0.866], ["Cl", "2i", 0.4332, 0.4924, 0.3266]], "relaxed_in": "r²SCAN+U+rVV10 (U = 2.7 eV on Mo)", "starting_structure": "a calculated one from the Materials Project"}, "values": {"band_gap_eV": 2.66, "gap_type": "indirect", "valence_top_at": "zone-boundary point k = (0, 0.5, −0.5)", "conduction_bottom_at": "zone-boundary point k = (0, 0, 0.5)", "least_direct_gap_eV": 2.75, "least_direct_gap_at": "zone-boundary point k = (0, 0, 0.5)", "sizes_of_the_largest_moments_within_atomic_spheres_μB": {"Mo": 0.37}}, "ground_state": {"method": "r²SCAN+U+rVV10", "program": "dft", "energy_above_hull_meV_per_atom": 3, "band_gap_eV": 2.58, "magnetic_order": "antiferromagnetic", "kind_of_order_is_decided_in_this_method": false}, "notes_on_the_results": {"notes": ["The remaining notes are on the crystal's structure and ground state.", "The magnetic order is undecided, since the lowest states are too close to rank with confidence.", "The gap depends on the order: in r²SCAN+U+rVV10 and on the same k-points, another state, with a net moment of 1.0 μB per formula unit, has a gap that is 0.11 eV narrower.", "The gap in r²SCAN+U+rVV10 may be too narrow, but a U on Mo or W can also open a gap in a crystal that is really a metal."]}, "run_times": {"this_property": ["HSE06 single point with band energies, 2 runs (20 atoms, 18 k-points, bands at 8 k-points, spin-polarised): 1.8 to 1.9 min each on 16 vCPUs (AMD EPYC).", "PBEsol+U single point, 2 runs (20 atoms, 8 k-points, spin-polarised): 14 to 16 s each on 4 vCPUs (AMD EPYC).", "PBEsol+U search for the lowest filling of the orbitals (20 atoms, 8 k-points, spin-polarised, light settings): 20 s on 4 vCPUs (AMD EPYC).", "Together these used 61 vCPU-minutes."]}}